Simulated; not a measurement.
{"formula": "KLiSO4", "space_group": "P31c", "property": "dielectric response", "method": {"name": "r²SCAN perturbation theory, at 0 K", "program": "dft", "known_error": "In our tests against measurements, in r²SCAN, electronic permittivities of main-group and closed-shell compounds were typically 4% too high (65 crystals), and static ones under 20 were 4% off (85, mostly measured at room temperature)."}, "notes": ["The indices and the reflectance, at normal incidence, hold well below the gap and above the vibrations, and the polarisability is by Clausius and Mossotti's relation. A single permittivity is a mean over directions, and the single index and the reflectance follow from the mean electronic permittivity. The principal indices are listed lowest first, and the birefringence is their spread.", "Tensors have x along a and y in the plane of a and b, and a Born tensor is that of the atom at its site's listed position, with a row for each direction of the field. An element's sites are numbered in the structure's order.", "The listed frequencies are harmonic, at Γ and transverse, with each degenerate set given once. Stability away from Γ wasn't calculated.", "The static permittivity is for a cell that keeps its shape, so it leaves out any part from a piezoelectric strain.", "The remaining notes are on the crystal's structure and ground state.", "The gap in r²SCAN is typically 20 to 30% too narrow, by our tests."], "values": {"static_permittivity": 5.16, "electronic_permittivity": 2.19, "ionic_permittivity": 2.97, "refractive_index": 1.48, "principal_refractive_indices": [1.478, 1.478, 1.48], "birefringence": 0.002, "reflectance_below_the_gap": 0.037, "electronic_polarisability_Å3_per_formula_unit": 6.66, "static_permittivity_tensor": [[5.12, 0, 0], [0, 5.12, 0], [0, 0, 5.24]], "electronic_permittivity_tensor": [[2.19, 0, 0], [0, 2.19, 0], [0, 0, 2.19]], "born_charges_e": [{"site": "K", "mean": 1.19, "tensor": [[1.16, -0.01, 0], [0.01, 1.16, 0], [0, 0, 1.25]]}, {"site": "Li", "mean": 1.1, "tensor": [[1.1, 0.12, 0], [-0.12, 1.1, 0], [0, 0, 1.12]]}, {"site": "S", "mean": 3.37, "tensor": [[3.4, -0.01, 0], [0.01, 3.4, 0], [0, 0, 3.33]]}, {"site": "O1", "mean": -1.45, "tensor": [[-0.99, -0.02, 0], [0.02, -0.99, 0], [0, 0, -2.36]]}, {"site": "O2", "mean": -1.41, "tensor": [[-1.36, -0.46, -0.23], [-0.51, -1.75, -0.33], [-0.27, -0.34, -1.11]]}], "infrared_active_frequencies_cm-1": [40, 68, 107, 129, 132, 134, 217, 403, 409, 415, 471, 474, 617, 626, 629, 1008, 1115, 1116, 1116], "permittivity_that_each_adds": [0.03, 0.0, 0.0, 1.12, 0.6, 0.11, 0.01, 0.29, 0.04, 0.23, 0.07, 0.07, 0.01, 0.06, 0.0, 0.0, 0.19, 0.11, 0.01], "other_optical_frequencies_cm-1": [145, 169, 224, 423, 629, 1010, 1200], "highest_polar_longitudinal_frequency_cm-1": 1202}, "measured": ["Measured on LiKSO4 (hexagonal, P63): refractive index 1.4703 (at 656.3 nm, in the basal plane).", "Measured on LiKSO4 (hexagonal, P63): refractive index 1.4723 (at 589 nm, in the basal plane).", "Measured on KLiSO4 (II, P63): size of the birefringence 0.0006 (at 546.1 nm)."], "structure": {"cell": {"a": 5.11, "c": 8.706}, "sites": [["K", "2a", 0, 0, 0], ["Li", "2b", "1/3", "2/3", 0.1872], ["S", "2b", "1/3", "2/3", 0.7983], ["O", "2b", "1/3", "2/3", 0.9684], ["O", "6c", 0.0574, 0.3946, 0.7432]], "relaxed_in": "r²SCAN", "starting_structure": "a calculated one from the Materials Project"}, "ground_state": {"method": "r²SCAN", "program": "dft", "energy_above_hull_meV_per_atom": 0, "magnetic_order": "none"}, "notes_on_the_results": {"notes": ["Of the 2.97 that the ions add to the mean permittivity, 1.12 comes from the vibration at 129 cm⁻¹ (kinetic energy 67% K and 23% O), 0.60 from that at 132 cm⁻¹ (72% K and 18% O) and 0.29 from that at 403 cm⁻¹ (87% Li and 13% O). The polar vibrations' mean frequency, weighted by what each adds and taken over inverse squares, is 161 cm⁻¹. That leaves out those under 129 cm⁻¹, which together add only 0.04.", "The lowest optical vibration's kinetic energy is 97% O, and the highest one's 57% O and 43% S.", "The remaining notes are on the crystal's structure and ground state.", "The crystal's relaxation began in space group Cc with 14 atoms in the primitive cell, and ended within 0.03 Å of the higher symmetry of space group P31c."]}, "run_times": {"this_property": ["r²SCAN DFPT Γ-point phonons, permittivity and Born charges with their ground state (14 atoms, 48 k-points, further k-points of its own for the field's response): 21 s on 16 vCPUs (AMD EPYC)."]}}